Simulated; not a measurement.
{"formula": "Mg3FeO4", "space_group": "P2_1/m", "property": "Bader charges", "method": {"name": "r²SCAN+U (U = 2.5 eV on Fe), with Bader's analysis of the density", "program": "our DFT code", "known_error": "In our tests on over 100 crystals, our DFT code's and VASP's mean charges of an element differed by 0.01 e in the median, and by about 0.3 e at most, in perchlorates, where our DFT code's match a calculation with all the electrons."}, "notes": ["Sites are numbered by element in the order of the structure's list, and are given only where an element's atoms differ by 0.05 e or more.", "A Bader charge is not an oxidation state: in a salt it's usually smaller, and in an alloy it also counts how the atoms share the space.", "Our own script averages the atoms' charges, and gives any maximum of the density on a bond between two like atoms of a non-metal or metalloid to those atoms.", "The remaining notes are on the crystal's structure and ground state.", "The crystal's structure is within 0.1 Å of space group C2/m.", "In our tests on oxides, the gap in r²SCAN with a U missed measured ones by 0.5 eV on average, and was about as often too wide as too narrow.", "r²SCAN+U can choose the wrong magnetic order, or give one to a crystal that really has none.", "With a U, an order of the d orbitals can distort a crystal far more than it really does."], "caution": "The crystal's structure or ground state is in some doubt; see the notes after the results.", "values": {"mean_charges_e": {"Mg": 1.74, "Fe": 1.4, "O": -1.66}, "charges_of_unlike_sites_e": {"O1": -1.58, "O2": -1.58, "O3": -1.74, "O4": -1.74}, "mean_basin_volumes_Å3": {"Mg": 4.5, "Fe": 9.2, "O": 13.5}}, "structure": {"cell": {"a": 5.155, "b": 3.009, "c": 10.059, "beta": 101.44}, "sites": [["Mg", "2e", 0.0096, 0.25, 0.2461], ["Mg", "2e", 0.2498, 0.25, 0.0001], ["Mg", "2e", 0.4898, 0.25, 0.7544], ["Fe", "2e", 0.7477, 0.25, 0.5002], ["O", "2e", 0.1073, 0.25, 0.6338], ["O", "2e", 0.3923, 0.25, 0.3652], ["O", "2e", 0.6304, 0.25, 0.1228], ["O", "2e", 0.8697, 0.25, 0.8771]], "relaxed_in": "r²SCAN+U (U = 2.5 eV on Fe)", "starting_structure": "a calculated one from the Materials Project"}, "ground_state": {"method": "r²SCAN+U", "program": "our DFT code", "energy_above_hull_meV_per_atom": 12, "magnetic_order": "antiferromagnetic"}, "notes_on_the_results": {"notes": ["The remaining notes are on the crystal's structure and ground state.", "The crystal's relaxation began in space group C2/m with 8 atoms in the primitive cell, and didn't keep that symmetry.", "The lowest calculated mixture of competing phases rests on the fitted energy of Fe, with which that metal's compounds are usually off by 0.1 eV for each of its atoms, and seldom by over 0.3. Alloys and other metal-rich compounds of Fe are left out in r²SCAN+U, and one of them might lower the mixture."]}, "run_times": {"this_property": ["Our DFT code, r²SCAN+U single point with Bader charges (32 atoms, 156 k-points, spin-polarised): 99 s on 16 vCPUs (AMD EPYC)."]}}